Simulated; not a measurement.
{"formula": "TlBa2BiO6", "space_group": "C2/m", "property": "electric field gradients and quadrupole couplings", "method": {"name": "r²SCAN", "program": "dft", "known_error": "In our tests on 74 crystals, 83 quadrupole couplings of various elements lay typically 10% from the measured ones, and within 25% four times in five, though small ones can be far off."}, "notes": ["The gradients are for atoms at rest. Vzz is the tensor's principal value of largest size. A coupling is the size of eQVzz/h, for the isotope's tabulated quadrupole moment Q (Stone, IAEA, INDC(NDS)-0833, 2021, and for Bi arXiv:2503.19488). A site's number counts its element's sites in the structure's order. The gradients are calculated with harder PAW data than usual, which can change the gradients at elements other than Bi by about a tenth.", "Spin–orbit coupling is left out, which can move the gradients at and beside Tl and Bi. In our tests it moved some heavy elements' by next to nothing, and Bi's in Bi₂Se₃ by over half."], "caution": "Some of these results are doubtful; see the notes after them.", "structure": {"cell": {"a": 10.481, "b": 6.056, "c": 6.142, "beta": 125.51}, "sites": [["Tl", "2a", 0, 0, 0], ["Ba", "4i", 0.2495, 0, 0.7449], ["Bi", "2d", 0, 0.5, 0.5], ["O", "4i", 0.2573, 0, 0.1905], ["O", "8j", 0.037, 0.2568, 0.2971]], "relaxed_in": "r²SCAN", "starting_structure": "a calculated one, made by putting other elements into a structure from the Materials Project or the Crystallography Open Database and relaxing it with the learned potential PET-OMat"}, "values": {"sites": {"Tl": {"Vzz_1e21_V_per_m2": 4.29, "asymmetry": 0.96}, "Ba": {"Vzz_1e21_V_per_m2": -5.47, "asymmetry": 0.66, "isotope": "137Ba", "quadrupole_coupling_size_MHz": 31.2, "highest_NQR_line_MHz": 16.7}, "Bi": {"Vzz_1e21_V_per_m2": 2.98, "asymmetry": 1.0, "isotope": "209Bi", "quadrupole_coupling_size_MHz": 30.4, "highest_NQR_line_MHz": 4.63}, "O1": {"Vzz_1e21_V_per_m2": 12.7, "asymmetry": 0.08, "isotope": "17O", "quadrupole_coupling_size_MHz": 7.86, "highest_NQR_line_MHz": 2.35}, "O2": {"Vzz_1e21_V_per_m2": 12.9, "asymmetry": 0.08, "isotope": "17O", "quadrupole_coupling_size_MHz": 8.0, "highest_NQR_line_MHz": 2.4}}}, "ground_state": {"method": "r²SCAN", "program": "dft", "energy_above_hull_meV_per_atom": 0, "magnetic_order": "none"}, "notes_on_the_results": {"notes": ["By Löwdin's projections, Bi's p orbital along the axis of Vzz holds 0.57 electrons, and the two across it 0.57 each on average. These counts move charge from anions to cations, so they compare only between sites with like neighbours, and to about 0.03 electron. In our tests an imbalance of under 0.2 electron followed the gradient poorly.", "Where the asymmetry is near 1, Vzz's sign and axis say little.", "The remaining notes are on the crystal's structure and ground state.", "In r²SCAN, a gap as narrow as this crystal's is often half the real one, or less."]}, "run_times": {"this_property": ["r²SCAN single point with electric field gradients (10 atoms, 6×6×6 k-mesh, 800 eV cutoff): 33 s on 4 vCPUs (Intel Xeon).", "r²SCAN single point (10 atoms, 6×6×6 k-mesh): 18 s on 4 vCPUs (Intel Xeon).", "Together these used 3.4 vCPU-minutes."]}}